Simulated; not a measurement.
{"formula": "KNaReH9", "space_group": "Pnma", "property": "band gap", "method": {"name": "HSE06, without phonons or spin–orbit coupling, but for the values that name the coupling", "program": "dft"}, "notes": ["HSE06's band edges were sought on its k-mesh, at points where the ground state's bands lie at or near their edges, and where its own levels pointed to a narrower gap. So a place that symmetry doesn't fix is usually taken from those bands, and is only rough.", "The change that spin–orbit coupling makes to the gap is from HSE06 made self-consistent with it.", "Coordinates of k are in the reciprocal axes of the conventional cell."], "values": {"band_gap_eV": 6.68, "gap_type": "indirect", "valence_top_at": "near k = (0, 0.2, 0)", "conduction_bottom_at": "zone-boundary point k = (0, 0, 0.5)", "least_direct_gap_eV": 6.72, "least_direct_gap_at": "Γ", "band_gap_with_spin_orbit_eV": 6.44, "least_direct_gap_with_spin_orbit_eV": 6.49}, "structure": {"cell": {"a": 9.122, "b": 5.386, "c": 10.078}, "sites": [["K", "4c", 0.0313, 0.25, 0.1734], ["Na", "4c", 0.1337, 0.25, 0.5748], ["Re", "4c", 0.2698, 0.25, 0.8826], ["H", "4c", 0.088, 0.25, 0.8667], ["H", "4c", 0.3383, 0.25, 0.0372], ["H", "4c", 0.3752, 0.25, 0.7484], ["H", "8d", 0.0973, 0.5299, 0.394], ["H", "8d", 0.1909, 0.0212, 0.9737], ["H", "8d", 0.2172, 0.0283, 0.7732]], "relaxed_in": "r²SCAN", "starting_structure": "a calculated one from the Materials Project"}, "ground_state": {"method": "r²SCAN", "program": "dft", "energy_above_hull_meV_per_atom": 0, "band_gap_eV": 5.91, "band_gap_with_spin_orbit_eV": 5.69, "magnetic_order": "none"}, "notes_on_the_results": {"on_the_method": {"known_error": "In our tests on 19 crystals other than halides to which it gave over 6 eV, HSE06 missed the measured gap, mostly an edge of absorption, by 0.65 eV on average, and was usually too narrow."}}, "run_times": {"this_property": ["HSE06 single point with band energies, 2 runs (48 atoms, 12 k-points): 19 s (bands at 3 k-points) and 39 s (bands at 8 k-points) on 16 vCPUs (AMD EPYC).", "HSE06+SOC single point with band energies (48 atoms, 12 k-points, bands at 3 k-points): 1.9 min on 32 vCPUs (AMD EPYC).", "Together these used 76 vCPU-minutes."]}}